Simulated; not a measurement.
{"material": "amorphous Si₉₁Ge₉ oxide", "family": "silicate glasses and oxynitrides", "design": {"base": "Si", "second": "Ge", "second_percent": 9, "third": null, "third_percent": 0, "fourth": null, "fourth_percent": 0, "nitrogen": 0}, "nominal_atomic_percent": {"Ge": 3.0, "O": 66.67, "Si": 30.33}, "method": "One cell of this glass, which learned potentials quenched from the melt and DFT then relaxed. One cell's values scatter about the glass's. Springs kept the hot anions from pairing. So fast a quench leaves more disorder than a real glass has, and the composition may really crystallise or unmix. VASP then calculated the cells in r²SCAN+rVV10 at one k-point, without spin. A cell counts as relaxed if no force is over 0.15 eV/Å. A learned potential proposes how the ions follow a strain or a field, and directions in which it slides are pinned. That can leave one cell's modulus a fifth too high. The moduli are Voigt's averages, an upper bound. Neighbours are counted within 1.32 times the cation's usual distance to its three nearest anions, and their means are over the cations. The mean bond length averages each kind of bond's median. The formation energy is from the elements' crystals and molecules, whose runs had their own cutoff and k-meshes, with no correction. The electrons' responses are plain r²SCAN's. The spectrum is of independent electrons on a finer mesh, with the empty bands raised by HSE06's shift. Tauc's line is fitted where α is 30,000 to 100,000 per cm, and no gap is given where it ends well below the cells' lowest transitions. The index is at 633 nm, from ε∞ in a finite field, with that spectrum's dispersion.", "check_against_measurements": {"summary": "Against measurements on dense films and bulk glasses of oxides and oxynitrides, this method's mean error, and its root-mean-square error in a change, were: density 1% low and 5% (45 cases); Young's modulus 18% low and 21% (29 cases); index 1% high and 3% (34 cases); dielectric constant κ 3% low and 37% (76 cases); Tauc gap 13% low and 23% (31 cases, and 1 with no value). Over amorphous materials of all sorts, they were 1% high and 2% for 50 bond lengths, and 1% high and 13% for 53 coordination numbers. No formation energy or thermal conductivity was compared.", "properties": {"density": {"bar": "met", "least_change_taken_as_resolved": "12%"}, "Young's modulus": {"bar": "missed, with an error in a change of 21% (23% among films), against a bar of 11% and 64% for predicting no change", "least_change_taken_as_resolved": "26%"}, "refractive index": {"bar": "missed, with an error in a change of 4.1% among films, against a bar of 3.5% and 19% for predicting no change", "least_change_taken_as_resolved": "7%"}, "dielectric constant κ": {"bar": "missed, with an error in a change of 37% (45% among films), against a bar of 15% and 90% for predicting no change", "least_change_taken_as_resolved": "45%"}, "Tauc gap": {"bar": "missed, with an error in a change of 23%, against a bar of 9% and 39% for predicting no change", "least_change_taken_as_resolved": "26%"}, "mean bond length": {"bar": "missed, with an error in a change of 2.7% among films, against a bar of 2% and 22% for predicting no change", "least_change_taken_as_resolved": "4%"}, "mean coordination number": {"bar": "missed, with an error in a change of 13% (15% among films), against a bar of 10% and 69% for predicting no change", "least_change_taken_as_resolved": "17%"}}}, "atoms_in_the_cell": {"Ge": 3, "O": 66, "Si": 30}, "density_g_per_cm3": 2.354, "youngs_modulus_gpa": 74.854, "mean_coordination": 4.0, "mean_bond_length_angstrom": 1.634, "formation_energy_ev_per_atom": -2.844, "bulk_modulus_gpa": 46.529, "shear_modulus_gpa": 30.382, "failures": [], "structure_from_the_learned_potential": {"cubic_cell_side_angstrom": 11.447, "positions_angstrom": {"Ge": [[3.98, 5.577, 2.253], [10.581, 5.171, 3.24], [6.825, 7.795, 7.044]], "O": [[8.31, 4.136, 2.103], [6.567, 9.458, 6.406], [3.629, 7.156, 9.805], [5.519, 0.556, 3.234], [10.42, 6.278, 9.126], [9.749, 5.758, 4.642], [9.895, 7.352, 6.606], [1.204, 1.307, 3.228], [9.38, 9.13, 1.525], [9.172, 9.402, 10.329], [8.367, 0.123, 5.635], [5.061, 9.485, 2.772], [6.933, 10.679, 9.88], [4.707, 6.885, 3.158], [7.489, 6.991, 5.613], [5.206, 5.035, 1.143], [4.478, 2.317, 7.752], [10.379, 11.289, 0.233], [10.675, 1.38, 4.875], [8.407, 1.877, 3.646], [4.391, 0.381, 10.376], [2.71, 9.005, 0.062], [10.746, 3.423, 3.268], [0.756, 5.624, 2.805], [3.06, 1.054, 1.197], [9.23, 0.438, 9.346], [7.565, 10.364, 2.91], [9.66, 4.866, 11.194], [4.904, 9.335, 10.191], [0.096, 9.072, 11.373], [1.345, 3.229, 4.852], [0.367, 1.53, 9.777], [9.661, 2.228, 11.114], [6.126, 3.116, 3.268], [5.938, 10.877, 0.809], [6.551, 0.512, 7.482], [3.279, 4.578, 3.461], [6.832, 3.254, 7.534], [9.77, 6.125, 1.997], [9.122, 8.357, 4.076], [4.974, 7.745, 0.735], [1.342, 10.629, 1.681], [5.891, 1.877, 5.506], [4.994, 2.488, 0.186], [0.489, 4.165, 9.958], [5.832, 5.963, 10.004], [2.709, 5.981, 1.14], [7.092, 7.903, 2.444], [7.181, 1.781, 10.131], [7.985, 7.396, 8.343], [1.217, 7.988, 1.953], [8.881, 2.767, 6.06], [3.446, 4.054, 6.063], [3.716, 2.194, 4.171], [8.481, 10.091, 7.821], [2.667, 2.528, 10.497], [9.154, 2.966, 8.68], [1.997, 3.108, 8.114], [7.552, 6.243, 0.551], [7.302, 1.891, 1.291], [5.318, 7.114, 7.645], [8.801, 5.106, 7.368], [7.019, 4.014, 11.144], [3.975, 4.912, 8.436], [0.557, 1.685, 0.864], [0.39, 6.244, 0.063]], "Si": [[8.765, 1.906, 9.805], [7.586, 2.784, 2.609], [4.008, 8.248, 10.947], [8.775, 5.296, 1.03], [8.439, 10.474, 9.379], [8.33, 8.92, 2.752], [6.047, 10.736, 2.426], [10.958, 1.263, 11.171], [5.551, 10.718, 10.683], [5.292, 1.933, 4.024], [10.978, 5.397, 10.415], [1.561, 0.783, 1.758], [1.366, 9.21, 0.916], [9.333, 6.542, 7.93], [1.186, 6.437, 1.469], [7.468, 10.794, 6.765], [0.251, 2.337, 4.043], [5.48, 8.002, 2.283], [10.086, 9.703, 0.181], [9.074, 7.143, 5.188], [3.726, 1.583, 11.257], [3.469, 3.604, 7.617], [2.923, 3.534, 4.628], [6.575, 2.506, 11.434], [5.924, 1.974, 7.107], [1.351, 2.835, 9.585], [8.416, 3.558, 7.378], [4.69, 6.284, 8.91], [6.274, 5.421, 11.439], [9.062, 1.497, 5.076]]}}, "structure_relaxed_by_dft": {"cubic_cell_side_angstrom": 11.43, "positions_angstrom": {"Ge": [[3.985, 5.558, 2.246], [10.56, 5.162, 3.235], [6.801, 7.782, 7.033]], "O": [[8.291, 4.147, 2.108], [6.543, 9.448, 6.4], [3.615, 7.141, 9.8], [5.518, 0.566, 3.22], [10.402, 6.275, 9.12], [9.733, 5.747, 4.643], [9.874, 7.354, 6.603], [1.203, 1.309, 3.229], [9.373, 9.104, 1.522], [9.181, 9.372, 10.302], [8.345, 0.128, 5.622], [5.054, 9.474, 2.774], [6.94, 10.651, 9.859], [4.699, 6.869, 3.158], [7.471, 6.979, 5.602], [5.216, 5.022, 1.139], [4.464, 2.309, 7.755], [10.35, 11.272, 0.248], [10.655, 1.374, 4.876], [8.389, 1.877, 3.635], [4.397, 0.384, 10.354], [2.722, 9.001, 0.079], [10.717, 3.41, 3.259], [0.758, 5.592, 2.794], [3.063, 1.055, 1.194], [9.226, 0.43, 9.33], [7.56, 10.349, 2.907], [9.653, 4.856, 11.189], [4.907, 9.316, 10.171], [0.111, 9.065, 11.357], [1.333, 3.234, 4.851], [0.36, 1.518, 9.762], [9.64, 2.227, 11.101], [6.107, 3.123, 3.266], [5.939, 10.861, 0.802], [6.548, 0.517, 7.484], [3.273, 4.561, 3.45], [6.813, 3.26, 7.528], [9.751, 6.138, 2.005], [9.117, 8.349, 4.075], [4.973, 7.727, 0.736], [1.348, 10.614, 1.691], [5.88, 1.871, 5.502], [4.99, 2.498, 0.181], [0.485, 4.152, 9.944], [5.823, 5.952, 9.976], [2.715, 5.964, 1.129], [7.086, 7.885, 2.446], [7.165, 1.777, 10.102], [7.961, 7.396, 8.34], [1.223, 7.968, 1.958], [8.857, 2.775, 6.042], [3.445, 4.047, 6.054], [3.699, 2.18, 4.168], [8.482, 10.072, 7.793], [2.662, 2.521, 10.473], [9.144, 2.956, 8.658], [1.979, 3.093, 8.091], [7.548, 6.253, 0.533], [7.294, 1.897, 1.283], [5.293, 7.091, 7.625], [8.779, 5.111, 7.359], [7.027, 4.016, 11.115], [3.95, 4.896, 8.436], [0.557, 1.683, 0.866], [0.397, 6.238, 0.059]], "Si": [[8.752, 1.898, 9.785], [7.568, 2.791, 2.605], [4.008, 8.235, 10.934], [8.763, 5.304, 1.032], [8.443, 10.443, 9.355], [8.324, 8.903, 2.75], [6.043, 10.723, 2.42], [10.936, 1.258, 11.16], [5.555, 10.699, 10.658], [5.279, 1.934, 4.021], [10.963, 5.389, 10.4], [1.566, 0.784, 1.762], [1.374, 9.196, 0.927], [9.311, 6.545, 7.928], [1.192, 6.418, 1.466], [7.452, 10.78, 6.753], [0.245, 2.334, 4.043], [5.472, 7.99, 2.285], [10.076, 9.681, 0.183], [9.058, 7.135, 5.184], [3.727, 1.585, 11.236], [3.454, 3.593, 7.607], [2.912, 3.527, 4.622], [6.571, 2.511, 11.406], [5.91, 1.973, 7.104], [1.342, 2.823, 9.565], [8.398, 3.563, 7.366], [4.666, 6.27, 8.896], [6.273, 5.421, 11.41], [9.041, 1.5, 5.065]]}}, "run_times": ["melt and quench on the learned potential PET-MAD-S 1.6, 4 runs (99 atoms): 3,213 to 8,505 s each on 4 vCPUs (AMD EPYC, Intel Xeon).", "r²SCAN+rVV10 relaxation in VASP, 6 runs (99 atoms): 401 to 1,337 s each on 16 vCPUs (AMD EPYC, Intel Xeon).", "r²SCAN response to a field in VASP, 4 runs (99 atoms): 747 to 1,928 s each on 16 vCPUs (AMD EPYC, Intel Xeon).", "r²SCAN response to a field in VASP (again, by damped steps, as the Born charges had missed their sum rule), 2 runs (99 atoms): 2,657 to 3,435 s each on 16 vCPUs (AMD EPYC).", "r²SCAN+rVV10 force constants in VASP, 4 runs (99 atoms): 870 to 1,631 s each on 16 vCPUs (AMD EPYC, Intel Xeon).", "r²SCAN+rVV10 elastic constants in VASP, 6 runs (99 atoms): 1,456 to 2,350 s each on 16 vCPUs (AMD EPYC, Intel Xeon).", "HSE06 levels in VASP, 4 runs (99 atoms): 140 to 197 s each on 16 vCPUs (AMD EPYC, Intel Xeon).", "r²SCAN optical spectrum in VASP, 4 runs (99 atoms): 503 to 664 s each on 16 vCPUs (AMD EPYC, Intel Xeon).", "melt and quench on the learned potential PET-MAD-S 1.6 (with VASP's single points, to correct its pressure), 2 runs (99 atoms): 4,852 to 5,868 s each on 4 vCPUs (AMD EPYC)."]}